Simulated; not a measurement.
{"formula": "Ta2W4Mo", "space_group": "R-3m", "property": "optical response and colour of a metal", "method": {"name": "r²SCAN", "program": "dft", "known_error": "In our tests on 21 metals, its reflectance near 633 nm missed the measured one by 4 percentage points in the median, but by 19 to 28 in copper, TiN and AuAl₂, and in an earlier test by 38 in VN."}, "notes": ["The spectrum is that of independent particles, without local fields or spin–orbit coupling. The free electrons' damping isn't calculated, but taken as 0.1 eV. The transitions between bands are smeared by 0.1 eV, and their lifetimes, which would smooth peaks and dips, are left out.", "A reflectance is a flat surface's at normal incidence, and the colour is that of its mirror reflection in daylight. They and ε are means over polarisations. The film is free-standing and has that mean ε, and the sunlight is AM1.5G. The sphere is far smaller than the wavelength, and a value for a range is a mean over photon energy.", "The lowest plasmon is taken as the first energy at which ε₁ rises through zero with an ε₂ under 2, or under 5 if that zero is sharp."], "structure": {"cell": {"a": 4.506, "c": 19.544}, "sites": [["Ta", "6c", 0, 0, 0.2864], ["W", "6c", 0, 0, 0.1413], ["W", "6c", 0, 0, 0.4314], ["Mo", "3a", 0, 0, 0]], "relaxed_in": "r²SCAN", "starting_structure": "a calculated one from the Alexandria database"}, "values": {"unscreened_plasma_energy_of_free_electrons_eV": 6.17, "least_unscreened_plasma_energy_over_polarisations_eV": 5.56, "polarisation_of_plasmon_and_onset": "across c", "lowest_plasmon_eV": null, "interband_onset_eV": null, "reflectance_percent": {"450 nm": 52, "550 nm": 56, "633 nm": 58, "650 nm": 59}, "permittivity_at_633_nm": {"ε1": -1.0, "ε2": 26}, "interband_ε2": {"0.5 eV": 51, "0.75 eV": 40, "1 eV": 42, "1.25 eV": 36, "1.5 eV": 32, "2 eV": 25, "3 eV": 20, "5 eV": 20}, "plasmonic_quality_−ε1/ε2_at_633_nm": 0.04, "colour_CIELAB": {"L*": 80, "a*": 1, "b*": 3, "C*": 3}, "sunlight_absorbed_by_an_opaque_piece_percent": 37, "daylight_through_a_10_nm_film_percent": 18, "width_of_hyperbolic_range_eV": 0.0, "absorption_of_a_small_sphere_in_water_um2_per_um3": {"400 to 700 nm": 11, "700 to 1350 nm": 4.1}, "mean_interband_ε2_from_800_to_2500_nm": 39}, "ground_state": {"method": "r²SCAN", "program": "dft", "energy_above_hull_meV_per_atom": 0, "magnetic_order": "none"}, "notes_on_the_results": {"notes": ["The free electrons' plasma energy is 6.17 eV (6.4 across c and 5.6 along c). The plasmon is given for light polarised across c, where the crystal conducts best. That polarisation's ε₁ first rises through zero at 2.05 eV, but with an ε₂ of 25 that is too damped to count as a plasmon. That polarisation has no plasmon up to 24 eV.", "Up to 8 eV, the mean ε₂ of the transitions between bands has a local peak of 22 at 5.3 eV. For light polarised across c, the ε₂ of the transitions between bands is already over 1 at 0.3 eV, the lowest energy that is looked at, so no onset is given.", "The absorption of a small sphere of it in water has no strong, clear peak between 0.5 and 5 eV, but rises to 25 μm² per μm³ by 5 eV. The sphere's plasmon needs ε₁ near −3.5 and a small ε₂.", "From 2.05 eV to 2.19 eV, ε₁ is negative for one polarisation and positive for another. But to count as hyperbolic it has to be larger in size than ε₂ in both, and no such range is 0.05 eV wide. Within that stretch it comes nearest at 2.17 eV, where ε is 0.31 + 25i across c and −0.31 + 23i along c."]}, "run_times": {"this_property": ["r²SCAN single point with independent-particle optics (7 atoms, 675 k-points, 119 bands, k·p interpolation between the k-points): 99 s on 4 vCPUs (AMD EPYC)."]}}